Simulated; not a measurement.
{"formula": "Na2SnIr2S6", "space_group": "C2/m", "property": "electric field gradients and quadrupole couplings", "method": {"name": "r²SCAN", "program": "dft", "known_error": "These runs use's own PAW data, which differ from the ground state's."}, "notes": ["The gradients are for atoms at rest. Vzz is the tensor's principal value of largest size. A coupling is the size of eQVzz/h, for the isotope's tabulated quadrupole moment Q (Stone, IAEA, INDC(NDS)-0833, 2021). A site's number counts its element's sites in the structure's order.", "Spin–orbit coupling is left out, which can move the gradients at and beside Sn and Ir. In our tests it moved some heavy elements' by next to nothing, and Bi's in Bi₂Se₃ by over half.", "The remaining notes are on the crystal's structure and ground state.", "The gap in r²SCAN is typically 20 to 30% too narrow, by our tests.", "With spin–orbit coupling a gap in r²SCAN is usually too narrow, so it needn't be nearer the real one than the gap without."], "structure": {"cell": {"a": 6.256, "b": 10.991, "c": 6.859, "beta": 107.6}, "sites": [["Na", "4g", 0, 0.1627, 0], ["Sn", "2c", 0, 0, 0.5], ["Ir", "4h", 0, 0.3328, 0.5], ["S", "4i", 0.29, 0, 0.3053], ["S", "8j", 0.24, 0.179, 0.6937]], "relaxed_in": "r²SCAN", "starting_structure": "a calculated one from the Alexandria database"}, "values": {"sites": {"Na": {"Vzz_1e21_V_per_m2": -0.35, "asymmetry": 0.6, "isotope": "23Na", "quadrupole_coupling_size_MHz": 0.881, "highest_NQR_line_MHz": 0.466}, "Sn": {"Vzz_1e21_V_per_m2": 9.66, "asymmetry": 0.43}, "Ir": {"Vzz_1e21_V_per_m2": 6.66, "asymmetry": 0.33, "Vzz_axis": "at 61° to its shortest bond (to S)", "isotope": "191Ir", "quadrupole_coupling_size_MHz": 131, "highest_NQR_line_MHz": 66.9}, "S1": {"Vzz_1e21_V_per_m2": -5.37, "asymmetry": 0.09, "isotope": "33S", "quadrupole_coupling_size_MHz": 9.01, "highest_NQR_line_MHz": 4.51}, "S2": {"Vzz_1e21_V_per_m2": -5.78, "asymmetry": 0.4, "isotope": "33S", "quadrupole_coupling_size_MHz": 9.71, "highest_NQR_line_MHz": 4.98}}}, "ground_state": {"method": "r²SCAN", "program": "dft", "energy_above_hull_meV_per_atom": 0, "magnetic_order": "none"}, "notes_on_the_results": {"notes": ["By Löwdin's projections in the DFT code, Ir's d orbitals hold 7.83 electrons, and dxy + dx²−y² − (dxz + dyz)/2 − dz² is −0.03, with z along the axis of Vzz. These counts move charge from anions to cations, so they compare only between sites with like neighbours, and to about 0.03 electron. A positive imbalance makes Vzz more positive, but uneven p orbitals, which aren't counted, often outweigh it.", "The gradient at Ir is less sure than the known error says."]}, "run_times": {"this_property": ["r²SCAN single point with electric field gradients (11 atoms, 180 k-points): 28 s on 4 vCPUs (Intel Xeon).", "r²SCAN single point (11 atoms, 180 k-points): 22 s on 4 vCPUs (Intel Xeon).", "Together these used 3.3 vCPU-minutes."]}}